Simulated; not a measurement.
{"material": "amorphous Al₃₉B₂₂Ca₂₀Si₁₉ oxide", "family": "silicate glasses and oxynitrides", "design": {"base": "Al", "second": "Si", "second_percent": 19, "third": "Ca", "third_percent": 20, "fourth": "B", "fourth_percent": 22, "nitrogen": 0}, "nominal_atomic_percent": {"Al": 15.63, "B": 8.82, "Ca": 8.02, "O": 59.92, "Si": 7.62}, "method": "One cell of this glass, which learned potentials quenched from the melt and DFT then relaxed. One cell's values scatter about the glass's. Springs kept the hot anions from pairing. So fast a quench leaves more disorder than a real glass has, and the composition may really crystallise or unmix. VASP then calculated the cells in r²SCAN+rVV10 at one k-point, without spin. A learned potential proposes how the ions follow a strain or a field, and directions in which it slides are pinned. That can leave one cell's modulus a fifth too high. The moduli are Voigt's averages, an upper bound. Neighbours are counted within 1.32 times the cation's usual distance to its three nearest anions, and their means are over the cations. The mean bond length averages each kind of bond's median. The formation energy is from the elements' crystals and molecules, with no correction. The electrons' responses are plain r²SCAN's. The spectrum is of independent electrons on a finer mesh, with the empty bands raised by HSE06's shift. Tauc's line is fitted where α is 30,000 to 200,000 per cm, and no gap is given where it ends well below the cells' lowest transitions. The index is at 633 nm, from ε∞ in a finite field, with that spectrum's dispersion.", "check_against_measurements": {"summary": "Against measurements on dense films and bulk glasses of oxides and oxynitrides, this method's mean error, and its root-mean-square error in a change, were: density 1% low and 5% (45 cases); Young's modulus 18% low and 21% (29 cases); index 1% high and 3% (34 cases); dielectric constant κ 3% low and 37% (76 cases); Tauc gap 13% low and 23% (31 cases, and 1 with no value). Over amorphous materials of all sorts, they were 1% high and 2% for 50 bond lengths, and 1% high and 13% for 53 coordination numbers. No formation energy or thermal conductivity was compared.", "properties": {"density": {"bar": "met", "least_change_taken_as_resolved": "12%"}, "Young's modulus": {"bar": "missed, with an error in a change of 21% (23% among films), against a bar of 11% and 64% for predicting no change", "least_change_taken_as_resolved": "26%"}, "refractive index": {"bar": "missed, with an error in a change of 4.1% among films, against a bar of 3.5% and 19% for predicting no change", "least_change_taken_as_resolved": "7%"}, "dielectric constant κ": {"bar": "missed, with an error in a change of 37% (45% among films), against a bar of 15% and 90% for predicting no change", "least_change_taken_as_resolved": "57%"}, "Tauc gap": {"bar": "missed, with an error in a change of 23%, against a bar of 9% and 39% for predicting no change", "least_change_taken_as_resolved": "26%"}, "mean bond length": {"bar": "missed, with an error in a change of 2.7% among films, against a bar of 2% and 22% for predicting no change", "least_change_taken_as_resolved": "4%"}, "mean coordination number": {"bar": "missed, with an error in a change of 13% (15% among films), against a bar of 10% and 69% for predicting no change", "least_change_taken_as_resolved": "17%"}}}, "atoms_in_the_cell": {"Al": 15, "B": 9, "Ca": 8, "O": 60, "Si": 8}, "density_g_per_cm3": 2.782, "youngs_modulus_gpa": 89.38, "mean_coordination": 4.5, "mean_bond_length_angstrom": 1.88, "formation_energy_ev_per_atom": -3.069, "static_dielectric_constant": 7.329, "refractive_index": 1.621, "tauc_gap_ev": 6.453, "bulk_modulus_gpa": 70.41, "shear_modulus_gpa": 34.686, "electronic_dielectric_constant": 2.589, "hse06_gap_between_levels_at_gamma_ev": 5.156, "failures": [], "structure_from_the_learned_potential": {"cubic_cell_side_angstrom": 10.799, "positions_angstrom": {"Al": [[1.73, 8.926, 8.433], [7.175, 4.025, 1.99], [4.657, 5.854, 2.531], [7.581, 5.962, 3.743], [7.137, 1.814, 8.925], [2.813, 6.74, 0.372], [7.018, 8.815, 2.475], [0.7, 5.557, 2.112], [2.384, 4.555, 4.553], [1.647, 2.971, 7.469], [9.854, 4.171, 3.847], [3.523, 1.885, 5.132], [2.884, 5.874, 7.706], [1.767, 7.33, 5.818], [0.867, 4.704, 9.685]], "B": [[0.941, 1.84, 10.148], [5.598, 7.607, 4.257], [10.118, 2.218, 6.101], [9.256, 7.172, 1.846], [9.835, 0.253, 4.74], [7.2, 9.825, 8.286], [8.604, 8.042, 6.93], [0.117, 3.135, 1.308], [9.668, 7.048, 5.219]], "Ca": [[5.135, 4.272, 10.336], [6.29, 6.009, 7.309], [7.355, 10.281, 5.61], [9.655, 0.525, 1.795], [10.028, 0.2, 8.399], [3.58, 0.919, 9.909], [2.285, 8.89, 2.615], [9.995, 5.176, 7.109]], "O": [[9.67, 10.369, 10.515], [0.239, 1.991, 0.557], [4.439, 7.25, 3.62], [7.25, 9.584, 9.672], [6.386, 5.568, 2.457], [2.861, 0.369, 5.618], [0.137, 6.859, 5.56], [2.725, 5.874, 5.663], [5.997, 9.218, 7.582], [4.333, 7.136, 7.458], [7.064, 1.298, 10.586], [8.506, 2.883, 8.831], [9.342, 1.084, 5.784], [6.379, 6.656, 4.916], [8.924, 10.591, 3.898], [1.366, 4.72, 7.748], [2.313, 3.134, 5.6], [7.496, 10.226, 1.567], [5.175, 7.866, 9.694], [2.01, 8.819, 4.955], [4.205, 5.815, 0.86], [9.831, 5.992, 2.198], [7.071, 5.019, 9.171], [8.407, 9.264, 7.537], [9.887, 4.969, 9.442], [8.213, 7.518, 2.731], [6.178, 8.881, 4.062], [5.189, 10.271, 0.184], [1.798, 6.8, 1.802], [0.961, 9.932, 7.154], [0.182, 2.051, 7.123], [0.834, 4.807, 3.704], [4.937, 2.482, 6.067], [0.748, 8.631, 9.829], [10.262, 2.988, 2.484], [3.794, 1.834, 3.407], [1.143, 2.971, 9.397], [9.052, 5.909, 4.78], [5.527, 2.497, 8.734], [3.142, 2.177, 7.967], [7.327, 0.433, 7.884], [5.714, 3.107, 1.921], [1.346, 0.661, 9.706], [3.431, 9.488, 8.548], [5.867, 8.085, 1.422], [0.692, 4.32, 0.83], [1.834, 7.399, 7.563], [3.511, 2.667, 0.791], [0.519, 9.68, 1.602], [8.992, 8.215, 5.573], [3.659, 4.397, 3.158], [8.436, 6.828, 7.422], [3.332, 8.455, 0.589], [4.272, 4.567, 7.826], [8.078, 3.99, 0.509], [9.965, 3.404, 5.467], [0.396, 0.047, 4.682], [9.614, 7.904, 0.777], [2.263, 5.863, 9.75], [8.108, 4.172, 3.46]], "Si": [[10.597, 9.158, 0.239], [4.501, 2.954, 7.546], [4.908, 8.631, 0.294], [6.861, 10.557, 0.108], [8.399, 4.281, 9.736], [4.687, 8.489, 8.262], [4.132, 2.909, 2.257], [1.575, 10.244, 5.669]]}}, "structure_relaxed_by_dft": {"cubic_cell_side_angstrom": 10.621, "positions_angstrom": {"Al": [[1.727, 8.811, 8.383], [7.027, 3.918, 1.871], [4.533, 5.871, 2.45], [7.385, 5.832, 3.65], [7.084, 1.965, 8.764], [2.635, 6.972, 0.228], [7.181, 8.96, 2.77], [0.765, 5.462, 2.032], [2.399, 4.472, 4.481], [1.519, 2.807, 7.282], [9.657, 4.169, 3.699], [3.358, 1.713, 5.003], [2.862, 5.726, 7.607], [1.688, 7.1, 5.787], [0.872, 4.589, 9.478]], "B": [[0.954, 1.679, 9.933], [5.434, 7.575, 4.238], [9.811, 2.134, 5.851], [9.143, 6.969, 1.929], [9.218, 0.08, 4.677], [7.132, 9.752, 7.999], [8.474, 8.003, 6.607], [0.182, 3.029, 1.265], [9.573, 6.77, 5.144]], "Ca": [[4.728, 4.471, 10.052], [6.223, 5.868, 7.123], [6.532, 0.088, 5.57], [9.693, 0.482, 1.836], [9.693, 0.151, 8.277], [3.62, 0.84, 9.826], [2.498, 8.772, 2.752], [9.682, 4.94, 7.025]], "O": [[9.822, 9.982, 10.311], [0.372, 1.85, 0.574], [4.266, 7.229, 3.584], [7.431, 9.461, 9.351], [6.231, 5.472, 2.317], [2.493, 0.278, 5.363], [0.148, 6.395, 5.599], [2.781, 5.758, 5.609], [5.849, 9.214, 7.452], [4.339, 6.965, 7.522], [7.502, 1.302, 10.308], [8.248, 3.222, 8.418], [8.84, 1.173, 5.471], [6.205, 6.549, 4.802], [8.255, 10.181, 3.89], [1.317, 4.57, 7.594], [2.298, 3.035, 5.497], [7.701, 10.058, 1.468], [5.262, 7.873, 9.677], [1.719, 8.556, 4.881], [4.053, 6.034, 0.819], [9.667, 5.736, 2.256], [6.835, 5.196, 9.199], [8.2, 9.279, 7.063], [9.742, 5.074, 9.326], [8.125, 7.389, 2.777], [5.982, 8.858, 4.202], [5.424, 10.261, 0.135], [1.719, 6.817, 1.733], [0.782, 9.684, 7.12], [0.07, 1.829, 6.845], [0.904, 4.709, 3.602], [4.854, 2.038, 6.006], [1.189, 8.181, 9.984], [10.128, 2.897, 2.428], [3.743, 1.725, 3.307], [0.923, 2.804, 9.137], [8.836, 5.705, 4.713], [5.383, 2.403, 8.705], [3.016, 2.039, 7.845], [7.199, 0.593, 7.702], [5.624, 2.933, 1.782], [1.429, 0.516, 9.505], [3.406, 9.356, 8.459], [5.917, 8.237, 1.687], [0.734, 4.216, 0.754], [1.836, 7.283, 7.501], [3.348, 2.684, 0.733], [0.66, 9.49, 1.766], [9.085, 8.031, 5.346], [3.648, 4.326, 3.075], [8.25, 6.834, 7.214], [3.42, 8.615, 0.681], [4.237, 4.377, 7.561], [8.063, 3.923, 0.487], [9.813, 3.351, 5.292], [10.57, 10.436, 4.629], [9.631, 7.646, 0.876], [2.379, 5.666, 9.543], [7.885, 4.027, 3.38]], "Si": [[0.056, 8.843, 0.409], [4.403, 2.747, 7.432], [5.021, 8.651, 0.463], [7.102, 10.406, 0.016], [8.219, 4.454, 9.593], [4.684, 8.372, 8.24], [4.053, 2.845, 2.172], [1.219, 9.958, 5.565]]}}, "run_times": ["melt and quench on the learned potential PET-MAD-S 1.6 (with VASP's single points, to correct its pressure), 6 runs (97 to 100 atoms): 5,934 to 7,610 s each on 4 vCPUs (AMD EPYC).", "r²SCAN+rVV10 relaxation in VASP, 6 runs (97 to 100 atoms): 254 to 768 s each on 16 vCPUs (AMD EPYC).", "r²SCAN response to a field in VASP, 4 runs (97 to 100 atoms): 621 to 1,123 s each on 16 vCPUs (AMD EPYC, Intel Xeon).", "r²SCAN+rVV10 force constants in VASP, 4 runs (97 to 100 atoms): 393 to 502 s each on 16 vCPUs (AMD EPYC, Intel Xeon).", "r²SCAN+rVV10 elastic constants in VASP, 5 runs (97 to 100 atoms): 526 to 693 s each on 16 vCPUs (AMD EPYC).", "HSE06 levels in VASP, 4 runs (97 to 100 atoms): 110 to 149 s each on 16 vCPUs (AMD EPYC).", "r²SCAN optical spectrum in VASP, 4 runs (97 to 100 atoms): 405 to 576 s each on 16 vCPUs (AMD EPYC, Intel Xeon).", "r²SCAN+rVV10 elastic constants in VASP, with no result: 554 s on 16 vCPUs (AMD EPYC)."]}